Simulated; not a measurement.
{"formula": "Y3Pd2Ga4", "space_group": "C2/m", "property": "orbital make-up of the electronic states", "method": {"name": "r²SCAN, with Löwdin's projections of the states", "program": "our DFT code", "known_error": "In our tests on 61 crystals, our DFT code and VASP agreed within 0.05 eV on a centre and 1 point on a share nine times in ten, but another choice of orbitals often changes a share by 10 to 60% of itself, and typically moves a centre by 0.1 eV, or by 0.3 for an early metal's d and 0.7 for a metal's p."}, "notes": ["Our DFT code projects the states on free atoms' orbitals, made orthogonal by Löwdin's method, and our own script averages over energy, so counts and shares are approximate.", "A shell's centre is the mean energy of the middle 80% of its filled states, over all its element's atoms, and its marks are the means around their 10% and 90% points. Its count includes its share of the bonds, so a formally empty shell has one too.", "Energies are from the Fermi level, and states are counted down to −12 eV, or −17 for Y 4d, Ga 4s and Ga 4p. A shell may have gaps between its marks, so its centre is a mean and needn't be a level. Weight in a distant band can pull a mark far out, and the centre too.", "Densities of states are of both spins, and are converged to about 5%, except beside narrow peaks and in dips. Those at the Fermi level are averaged over about 0.1 eV, so beside a steep edge they take in its tail.", "The rest of the states lies in shells that aren't named, such as most elements' outer s, or in no orbital, as between the atoms. Most metals' empty p shells aren't projected on, so their neighbours' counts and shares take in part of that weight.", "The d shell of Y is wide enough to take in part of the neighbours' states, so its weight in the filled states and at the Fermi level can be too high."], "structure": {"cell": {"a": 10.522, "b": 4.257, "c": 8.416, "beta": 103.33}, "sites": [["Y", "2a", 0, 0, 0], ["Y", "4i", 0.3763, 0, 0.6254], ["Pd", "4i", 0.3071, 0, 0.2421], ["Ga", "4i", 0.081, 0, 0.6492], ["Ga", "4i", 0.2951, 0, 0.9321]], "relaxed_in": "r²SCAN", "starting_structure": "a calculated one from the Alexandria database"}, "values": {"filled_shells": {"Y 4d": {"electrons_per_atom": 2.0, "centre_eV": -2.0, "lower_mark_eV": -6.1, "upper_mark_eV": -0.3}, "Pd 4d": {"electrons_per_atom": 9.2, "centre_eV": -3.54, "lower_mark_eV": -4.8, "upper_mark_eV": -2.3}, "Ga 4s": {"electrons_per_atom": 1.1, "centre_eV": -6.61, "lower_mark_eV": -9.0, "upper_mark_eV": -2.3}, "Ga 4p": {"electrons_per_atom": 2.3, "centre_eV": -2.64, "lower_mark_eV": -6.5, "upper_mark_eV": -0.5}}, "states_at_the_fermi_level_per_eV_per_atom": 0.49, "mean_states_per_eV_per_atom_in_ranges_from_the_fermi_level": {"−1.5 to 0 eV": 0.6, "−0.3 to 0 eV": 0.5, "0 to 0.3 eV": 0.51, "0 to 1.5 eV": 0.55}, "shares_at_the_fermi_level_percent": {"Y 4d": 48, "Ga 4p": 34, "Pd 4d": 10, "Ga 4s": 2, "the rest": 6}, "states_at_the_fermi_level_per_eV_per_atom_of_its_element": {"Y 4d": 0.71, "Pd 4d": 0.21, "Ga 4s": 0.025, "Ga 4p": 0.37}}, "ground_state": {"method": "r²SCAN", "program": "our DFT code", "energy_above_hull_meV_per_atom": 89, "magnetic_order": "none"}, "notes_on_the_results": {"notes": ["Within 1.5 eV of the Fermi level the density of states, per eV and atom and averaged over about 0.1 eV, is highest (0.77) at −0.75 eV. Within 1.5 eV of the Fermi level it is lowest (0.44) at +1.05 eV.", "The remaining notes are on the crystal's structure and ground state.", "Another structure of this formula, one from Alexandria in space group C2/m too but with its atoms arranged differently, lies 88 meV per atom below the crystal."]}, "run_times": {"this_property": ["Our DFT code, r²SCAN single point with density of states (9 atoms, 405 k-points, 2,312-point k-mesh for the density of states): 70 s on 16 vCPUs (Intel Xeon)."]}}